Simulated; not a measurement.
{"formula": "V4AuGa", "space_group": "Cmmm", "property": "plasma frequency and Fermi velocity", "method": {"name": "r²SCAN", "program": "The DFT code and BoltzTraP2 26.3.1", "known_error": "In our tests on 28 metals, its plasma frequencies missed the measured ones by 13% in the median and were mostly too high, most of all in the magnets Fe and FeSn, at 1.7 and 2.6 times the measured."}, "notes": ["BoltzTraP2 interpolated the bands from 2420 irreducible k-points. The sums over the Fermi surface are at 300 K, without spin–orbit coupling, averaged over magnetic domains. The plasma frequency is Drude's, unscreened. All electrons are taken to have one mean free path λ, which isn't calculated. Correlations that make electrons heavier are left out.", "These are the figures of the magnetic order that is given, and can change much with that order.", "The remaining notes are on the crystal's structure and ground state.", "r²SCAN can give a metal moments that are too large, or that the real one lacks, and can choose the wrong order."], "caution": "The crystal's structure or ground state is in some doubt; see the notes after the results.", "values": {"plasma_frequency_eV": 2.22, "rms_fermi_velocity_1e5_m_per_s": 1.67, "resistivity_times_mean_free_path_1e-16_ohm_m2": 18.6, "lowest_plasma_frequency_eV": 1.58, "highest_plasma_frequency_eV": 2.86, "resistivity_times_mean_free_path_along_best_axis_1e-16_ohm_m2": 11.7, "resistivity_times_mean_free_path_along_worst_axis_1e-16_ohm_m2": 31.1}, "structure": {"cell": {"a": 4.495, "b": 8.728, "c": 4.455}, "sites": [["V", "4i", 0, 0.3276, 0], ["V", "4j", 0, 0.181, 0.5], ["Au", "2a", 0, 0, 0], ["Ga", "2c", 0.5, 0, 0.5]], "relaxed_in": "r²SCAN", "starting_structure": "a calculated one from the Alexandria database"}, "ground_state": {"method": "r²SCAN", "program": "dft", "energy_above_hull_meV_per_atom": 116, "magnetic_order": "antiferromagnetic"}, "notes_on_the_results": {"notes": ["The plasma frequency is 2.86 eV along c, 2.05 along b and 1.58 along a, with a root mean square of 2.22. On their own k-mesh, these sums have 0.99 states per eV and atom at the Fermi level.", "The resistivity times λ is 11.7 × 10⁻¹⁶ Ω m² along c, 22.8 along b and 31.1 along a, with a harmonic mean of 18.6.", "The remaining notes are on the crystal's structure and ground state.", "In its magnetic order, a distortion strains the crystal by up to 0.2%, which is averaged out in the structure that is given."]}, "run_times": {"this_property": ["r²SCAN single point with band energies, 11 runs (12 atoms, 576 k-points, spin-polarised): from 35 s (bands at 128 k-points) to 2.1 min (bands at 605 k-points) on 16 vCPUs, summing to 13 min.", "BoltzTraP2, band interpolation and Boltzmann transport, 4 runs (12 atoms, 20 bands): from 10 s (884 irreducible k-points) to 41 s (2,420 irreducible k-points) on 4 vCPUs (Intel Xeon), summing to 75 s.", "Together these used 3.5 vCPU-hours."]}}